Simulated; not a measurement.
{"formula": "Cs3Pr2PmS6", "space_group": "C2/m", "property": "point defect", "of": {"defect": "Tb on Pr's site"}, "method": {"name": "HSE06 supercell at one k-point, with the atoms held where r²SCAN+rVV10 left them after a search in PBEsol, and corrected for its size, with the 4f electrons of Tb held in the core, as many as Tb³⁺ has", "program": "VASP 6.6.1, with our DFT code for the band gap and the permittivities, and pydefect 0.10.1 for the correction", "known_error": "This sort of defect wasn't checked systematically, but donors' levels deeper than 0.1 eV were 0.3 eV from measured ones on average, and anion vacancies' 0.5 eV; any level at which the 4f shell of Tb gains or loses an electron is missing, and so is any charge that needs one; it binds localised holes less deeply than our study in r²SCAN, by up to 2 eV in the widest gaps."}, "notes": ["Charges from +2 to −2 were calculated, in a supercell of 48 atoms whose images lie 11.9 Å apart. There, at one mean-value k-point, away from Γ, VASP relaxed 15 defect structures with PBEsol, and then, with r²SCAN+rVV10, the best at each charge that the defect held. A relaxation stops, often at its first step in the second functional, once it is predicted to gain under 4 meV more in the first or 8 meV in the second, and that gain is counted. One that runs out of steps may have up to 50 meV left. The size correction (after Kumagai and Oba) uses a static permittivity of 8.7 to 14.4 by axis.", "VASP then ran HSE06 on three of the defect's structures and on the perfect cell, with the atoms held. Those are the states that were stable in r²SCAN or might become so, and the hybrid hasn't tested any other charge. The valence-band top is the perfect cell's highest level, moved by r²SCAN's step from its k-point to the true top, and the gap of 3.0 eV is HSE06's by our DFT code. The 4f electrons of Pr and Pm are held in the core, so any band edge, level or trapping that they would bring is left out.", "The 4f electrons of Tb are held in the core, so any band edge, level or trapping that they would bring is left out.", "An electron that might trap itself beside it wasn't sought. This Tb has no valence electron left to give once the defect's charge is 0, so at +2 the further holes are on the host's atoms. Only the nearest neighbours are listed, so longer bonds may be left out.", "The remaining notes are on the crystal's structure and ground state.", "Pr and Pm are calculated as trivalent, with their 4f electrons held in the core, so those moments and levels are left out. Their PAW files are pslibrary's, regenerated with an added f projector that was set by agreement with VASP.", "The gap in r²SCAN+rVV10 is usually too narrow, but the 4f levels that are left out, above all Pr's and Tb's, can really lie inside a wide gap, and make the real one narrower still."], "caution": "Some of these results are doubtful; see the notes after them.", "values": {"host_band_gap_eV": 3.0, "stable_charges": [2, 0], "transition_levels": [{"charges": "+2/0", "above_valence_band_eV": 0.33, "below_conduction_band_eV": 2.67}]}, "structure": {"cell": {"a": 7.309, "b": 12.66, "c": 8.42, "beta": 106.81}, "sites": [["Cs", "2a", 0, 0, 0], ["Cs", "4g", 0, 0.3327, 0], ["Pr", "4h", 0, 0.1667, 0.5], ["Pm", "2d", 0, 0.5, 0.5], ["S", "4i", 0.2336, 0, 0.6893], ["S", "8j", 0.2278, 0.3352, 0.6891]], "relaxed_in": "r²SCAN+rVV10", "starting_structure": "a calculated one from the Alexandria database"}, "ground_state": {"method": "r²SCAN+rVV10", "program": "our DFT code", "energy_above_hull_meV_per_atom": 3, "magnetic_order_without_4f_moments": "none"}, "notes_on_the_results": {"notes": ["As the Fermi level rises through the gap, the defect's charge goes from +2 to 0. (+2/0) lies 0.33 eV above the valence-band top and 2.67 eV below the conduction-band bottom. It takes more than one electron at once (negative U), and there the charge +1 lies 0.43 eV higher. No negative state was found to be stable in the gap.", "Counting from the valence-band top, the study from r²SCAN+rVV10's energies, in the same gap, has (+2/+1) at 0.12 eV; (+1/0) at 0.19 eV. That study's energy at a charge of +1 isn't plain r²SCAN's, whose self-interaction tends to spread a carrier. The trapped hole's energy is taken from its orbital, as calculated in the same structure without that carrier.", "At a charge of 0, it has 6 S at 2.80 Å, where Pr had 6 S at 2.89 Å. At a charge of +2, it has 6 S at 2.62 to 2.80 Å, where Pr had 6 S at 2.89 Å, and lies 0.5 Å off the site, and 2 S atoms have moved 0.9 Å towards the defect's site, and two S have formed a bond of 2.14 Å.", "HSE06 often makes so wide a gap too narrow, by a few tenths of an eV or, in the widest, by over 2 eV, so levels may lie further from one edge or both than is given, and one just inside the true gap may be missed."]}, "run_times": {"this_property": ["Our DFT code, r²SCAN single point, 2 runs (12 atoms): 15 s (30 k-points) and 28 s (100 k-points) on 4 vCPUs (Intel Xeon).", "Our DFT code, r²SCAN single point with band energies, 2 runs (12 atoms, 30 k-points): 12 s (bands at 77 k-points) and 14 s (bands at 51 k-points) on 16 vCPUs (Intel Xeon).", "Our DFT code, r²SCAN single point with band energies, 2 runs (12 atoms): 18 s (48 k-points, bands at 4 k-points) and 29 s (30 k-points, bands at 36 k-points) on 4 vCPUs (Intel Xeon).", "Our DFT code, HSE06 single point with band energies (12 atoms, 30 k-points, bands at 5 k-points): 2.4 min on 16 vCPUs (AMD EPYC).", "Our DFT code, r²SCAN DFPT Γ-point phonons, permittivity and Born charges with their ground state (12 atoms, 45 k-points, 288-point k-mesh for the field's response in a reduced basis, 336-point k-mesh for the sum of the electric susceptibility): 4.1 min on 16 vCPUs (AMD EPYC).", "pydefect, finite-size charge corrections, 18 runs: 1 to 3 s each on 4 vCPUs (AMD EPYC), summing to 26 s.", "Its runs, timed or not, include those on the perfect crystal, and the semilocal search for the defect's structures."]}}